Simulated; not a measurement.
{"formula": "MgHg2Te3", "space_group": "Cmc2_1", "property": "point defect", "of": {"defect": "Hg vacancy"}, "method": {"name": "HSE06 supercell at one k-point, with the atoms held where r²SCAN+rVV10 left them after a search in PBEsol, and corrected for its size", "program": "VASP 6.6.1, with our DFT code for the band gap and the permittivities, and pydefect 0.10.1 for the correction"}, "notes": ["Charges from +2 to −2 were calculated, in a supercell of 48 atoms whose images lie 11.0 Å apart. There, at one mean-value k-point, away from Γ, VASP relaxed 36 defect structures with PBEsol, and then, with r²SCAN+rVV10, the best at each charge that the defect held. A relaxation stops, often at its first step in the second functional, once it is predicted to gain under 4 meV more in the first or 8 meV in the second, and that gain is counted. One that runs out of steps may have up to 50 meV left. The size correction (after Kumagai and Oba) uses a static permittivity taken as 13.5 to 15.0 by axis. In our DFT code's perturbation theory with r²SCAN a polar vibration is too near zero in frequency to fix the permittivity, and that vibration is taken as real and very soft.", "Only the nearest neighbours are listed, so longer bonds may be left out.", "The remaining notes are on the crystal's structure and ground state.", "Without spin–orbit coupling, a narrow gap in r²SCAN+rVV10 of a compound of Sb, Te, Hg or Tl can be too wide as well as too narrow.", "With spin–orbit coupling a gap in r²SCAN+rVV10 is usually too narrow, so it needn't be nearer the real one than the gap without."], "caution": "Some of these results are doubtful; see the notes after them.", "values": {"host_band_gap_eV": 1.12, "stable_charges": [2, 0, -2], "transition_levels": [{"charges": "+2/0", "above_valence_band_eV": 0.34, "below_conduction_band_eV": 0.78}, {"charges": "0/-2", "above_valence_band_eV": 0.43, "below_conduction_band_eV": 0.69}]}, "structure": {"cell": {"a": 13.738, "b": 7.936, "c": 7.547}, "sites": [["Mg", "4a", 0, 0.1654, 0], ["Hg", "8b", 0.167, 0.3314, 0.4991], ["Te", "4a", 0, 0.1616, 0.3684], ["Te", "8b", 0.1642, 0.3326, 0.8743]], "relaxed_in": "r²SCAN+rVV10", "starting_structure": "a calculated one from the Open Quantum Materials Database"}, "ground_state": {"method": "r²SCAN+rVV10", "program": "our DFT code", "energy_above_hull_meV_per_atom": 18, "magnetic_order": "none"}, "notes_on_the_results": {"notes": ["VASP then ran HSE06 on five of the defect's structures and on the perfect cell, with the atoms held. Those are the states that were stable in r²SCAN or might become so, and the hybrid hasn't tested any other charge. The valence-band top is the perfect cell's highest level, moved by r²SCAN's step from its k-point to the true top, and the gap of 1.1 eV is HSE06's by our DFT code. These values leave out spin–orbit coupling, which narrows the ground state's gap by 0.25 eV.", "As the Fermi level rises through the gap, the defect's charge goes from +2 to 0, then −2. (+2/0) lies 0.34 eV above the valence-band top and 0.78 eV below the conduction-band bottom. It takes more than one electron at once (negative U), and there the charge +1 lies 0.49 eV higher. (0/−2) lies 0.43 eV above the valence-band top and 0.69 eV below the conduction-band bottom. It takes more than one electron at once (negative U), and there the charge −1 lies 0.11 eV higher.", "Counting from the valence-band top, the study from r²SCAN+rVV10's energies, in the same gap, has (+2/0) at 0.21 eV; (0/−2) at 0.32 eV.", "At a charge of −2, its 4 nearest Te (at first 2.83 Å away) move about 0.35 Å inwards. At a charge of 0, one Te atom nearby moves 1.2 Å towards the site, and then has 1 Te at 2.82 Å, 1 Hg at 2.83 Å and 1 Mg at 2.90 Å, while one other Te atom moves 0.7 Å towards the site. At a charge of +2, one Te atom nearby moves 2.6 Å, and then has 2 Te at 2.78 to 2.81 Å and 1 Mg at 3.24 Å.", "At a charge of 0 at least one starting structure didn't settle, or rearranged the whole cell, and is left out. At a charge of 0 or above, the vacancy's holes can bond the anions around it in many ways. So further starting structures brought those anions together, or moved one towards the empty site. The most promising new structures, if any, were also relaxed in r²SCAN+rVV10, and count where it finds them clearly lower. A still lower one isn't ruled out.", "Another form of this crystal is 4 meV per atom lower, so this one may be unstable to a distortion that this supercell can't hold."], "on_the_method": {"known_error": "This sort of defect wasn't checked systematically, but donors' levels deeper than 0.1 eV were 0.3 eV from measured ones on average, and anion vacancies' 0.5 eV."}}, "run_times": {"this_property": ["Our DFT code, r²SCAN single point, 2 runs (12 atoms): 13 s (3×3×3 k-mesh) and 30 s (90 k-points) on 4 vCPUs (AMD EPYC).", "Our DFT code, r²SCAN single point with band energies (12 atoms, 60 k-points, bands at 70 k-points): 19 s on 16 vCPUs (AMD EPYC).", "Our DFT code, r²SCAN single point with band energies (12 atoms, 60 k-points, bands at 4 k-points): 24 s on 4 vCPUs (AMD EPYC).", "Our DFT code, HSE06 single point (12 atoms, 36 k-points): 2.3 min on 16 vCPUs (Intel Xeon).", "Our DFT code, r²SCAN single point with band energies (12 atoms, 60 k-points, bands at 4 k-points): 23 s on 4 vCPUs (Intel Xeon).", "Our DFT code, r²SCAN DFPT Γ-point phonons, permittivity and Born charges with their ground state (12 atoms, 90 k-points, further k-points of its own for the field's response): 5.7 min on 16 vCPUs (Intel Xeon).", "pydefect, finite-size charge corrections, 34 runs: 2 s each on 4 vCPUs, summing to 68 s.", "Its runs, timed or not, include those on the perfect crystal, and the semilocal search for the defect's structures."]}}